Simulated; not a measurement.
{"material": "Na(110) on Ta₂Si(112) (CuAl₂ structure)", "family": "metal films on silicides and a germanide", "design": {"metal": "Na(110)", "substrate": "Ta2Si(112)"}, "interface": "Na(110) on Ta₂Si(112) (CuAl₂ structure)", "metal_structure": "bcc", "model": "A clean film on a clean face, at 0 K. It is strained to a common cell with at least six of its atoms to a layer, and never to a smaller one or a multiple of that, even where the two lattices match, so it usually meets the face at many different sites. The work of adhesion is the work to part them, or twice the metal's surface energy if that is less. The contact angle follows from it by the Young–Dupré equation.", "method": "r²SCAN+rVV10 with PAW at 450 eV, in the DFT code. The learned potential PET-MAD searched for the face's reconstruction and the film's placing, and DFT relaxed the lowest that it found, with the ceramic's lower half held and the film's outer layers rigid. There is no dipole correction. Each material's crystal and surface energy, and an insulator's band edges, were calculated once beforehand, and aren't among this design's timed runs.", "check_against_measurements": {"summary": "No measurement of wetting was found for these crystals, so the values are unchecked. On insulating oxides and halides, the same method's changes were 0.73 J/m² off, against 0.84 for predicting none.", "properties": {}}, "caution": "Some of these results are doubtful; see the notes after them.", "work_of_adhesion_J_per_m2": 0.53, "work_to_part_J_per_m2": 1.37, "work_to_part_before_sides_relax_J_per_m2": 1.48, "work_to_part_by_PET_MAD_J_per_m2": 1.22, "given_back_as_sides_relax_J_per_m2": {"film": 0.08, "ceramic": 0.03}, "contact_angle_degrees": 0, "metal_surface_energy_J_per_m2": 0.26, "ceramic_surface_energy_mean_of_both_faces_J_per_m2": 2.95, "first_layer_above_highest_ceramic_atom_angstrom": 2.29, "first_layer_to_nearest_ceramic_atom": {"Na–Ta": {"least_angstrom": 3.12, "mean_angstrom": 3.26, "film_atoms": 11, "film_atoms_near_the_least": 11, "near_means_within_angstrom": 0.35}, "Na–Si": {"least_angstrom": 2.82, "mean_angstrom": 3.22, "film_atoms": 11, "film_atoms_near_the_least": 4, "near_means_within_angstrom": 0.35}}, "in_the_top_angstrom_of_a_cell_of_the_bare_face": "4 Ta and 2 Si", "area_angstrom2": 131.3, "film_principal_strains": [0.0082, -0.0552], "angle_as_laid_between_film_shortest_in_plane_bond_and_face_shortest_repeat_degrees": 26.3, "k_mesh": [3, 2, 1], "crystals": ["Ta₂Si is indexed in I4/mcm, with a = 6.153 Å, c = 5.041 Å, as DFT relaxed it. It started from the Materials Project's entry mp-2783, which PET-MAD relaxed first."], "structure_relaxed_by_PET_MAD": {"cell_angstrom": [[-8.702, 5.028, 0.0], [-8.702, -10.056, 0.0], [0.0, 0.0, 29.739]], "elements": ["Ta", "Ta", "Ta", "Ta", "Ta", "Ta", "Ta", "Ta", "Ta", "Si", "Si", "Si", "Si", "Si", "Si", "Ta", "Ta", "Ta", "Ta", "Ta", "Ta", "Si", "Si", "Si", "Ta", "Ta", "Ta", "Ta", "Ta", "Ta", "Si", "Si", "Si", "Ta", "Ta", "Ta", "Ta", "Ta", "Ta", "Ta", "Ta", "Ta", "Si", "Si", "Si", "Si", "Si", "Si", "Ta", "Ta", "Ta", "Ta", "Ta", "Ta", "Ta", "Ta", "Ta", "Si", "Si", "Si", "Ta", "Ta", "Ta", "Ta", "Ta", "Ta", "Si", "Si", "Si", "Ta", "Ta", "Ta", "Na", "Na", "Na", "Na", "Na", "Na", "Na", "Na", "Na", "Na", "Na", "Na", "Na", "Na", "Na", "Na", "Na", "Na", "Na", "Na", "Na", "Na", "Na", "Na", "Na", "Na", "Na", "Na", "Na", "Na", "Na", "Na", "Na", "Na", "Na", "Na", "Na", "Na", "Na", "Na", "Na", "Na", "Na", "Na"], "positions_angstrom": [[-15.227, -4.421, 5.5], [-6.525, 0.607, 5.5], [-6.525, -4.421, 5.5], [-9.463, -0.516, 5.949], [-9.463, -5.545, 5.949], [-0.762, -0.516, 5.949], [-12.288, -0.515, 5.953], [-12.288, -5.543, 5.953], [-3.586, -0.515, 5.953], [-13.018, -3.073, 5.599], [-4.317, 1.955, 5.599], [-4.317, -3.073, 5.599], [-8.735, -3.074, 5.601], [-8.735, -8.103, 5.601], [-8.735, 1.954, 5.601], [-6.526, -6.91, 6.502], [-6.526, 3.147, 6.502], [-6.526, -1.881, 6.502], [-10.878, -3.156, 7.152], [-10.878, -8.184, 7.152], [-10.878, 1.872, 7.152], [-8.704, -1.888, 7.974], [-8.704, -6.916, 7.974], [-8.704, 3.14, 7.974], [-13.798, -4.37, 7.954], [-5.096, 0.658, 7.954], [-5.096, -4.37, 7.954], [-16.659, -4.37, 7.955], [-7.957, 0.658, 7.955], [-7.957, -4.37, 7.955], [-13.05, -1.888, 7.974], [-13.05, -6.916, 7.974], [-4.348, -1.888, 7.974], [-10.877, -0.586, 8.684], [-10.877, -5.614, 8.684], [-2.175, -0.586, 8.684], [-6.526, -7.0, 9.472], [-6.526, 3.062, 9.464], [-6.527, -1.972, 9.467], [-9.476, -3.17, 10.143], [-9.484, -8.191, 10.125], [-9.48, 1.862, 10.14], [-13.075, -0.628, 10.141], [-13.075, -5.647, 10.136], [-4.386, -0.621, 10.132], [-8.679, -0.62, 10.133], [-8.675, -5.648, 10.134], [-8.68, 4.409, 10.131], [-12.277, -3.172, 10.14], [-3.582, 1.86, 10.136], [-3.577, -3.171, 10.139], [-15.23, -4.365, 11.013], [-6.538, 0.667, 11.006], [-6.516, -4.37, 11.007], [-10.872, -0.703, 11.553], [-10.867, -5.717, 11.57], [-2.188, -0.681, 11.543], [-8.68, -4.489, 12.517], [-8.748, -9.507, 12.457], [-8.729, 0.544, 12.512], [-13.742, -2.02, 12.239], [-13.833, -7.03, 12.194], [-5.083, -1.998, 12.222], [-7.953, -7.035, 12.197], [-7.987, 3.04, 12.226], [-7.958, -1.992, 12.213], [-13.047, -4.515, 12.525], [-4.349, 0.55, 12.495], [-4.324, -4.488, 12.507], [-10.864, -3.139, 12.697], [-10.897, -8.129, 12.658], [-10.878, 1.939, 12.691], [-10.9, -0.489, 14.806], [-15.107, -0.199, 14.508], [-15.515, -4.284, 14.492], [-17.427, -7.65, 15.341], [-17.189, 2.255, 15.324], [-18.549, -1.02, 14.919], [-19.698, -5.305, 14.832], [-13.104, 2.267, 15.346], [-12.528, -3.448, 15.445], [-21.887, -2.135, 15.262], [-23.89, -4.847, 14.435], [-8.6, -0.262, 18.133], [-12.623, -0.722, 18.135], [-14.203, -4.033, 18.379], [-15.583, -7.175, 18.258], [-14.999, 2.005, 18.33], [-16.422, -1.21, 18.024], [-18.021, -4.411, 18.039], [-19.642, -7.618, 18.238], [-18.922, 1.538, 18.293], [-20.337, -1.654, 18.31], [-22.007, -4.888, 18.07], [-10.572, -0.523, 21.262], [-14.527, -0.98, 21.262], [-16.109, -4.18, 21.262], [-17.691, -7.379, 21.262], [-16.9, 1.763, 21.262], [-18.482, -1.437, 21.262], [-20.065, -4.637, 21.262], [-12.945, 2.22, 21.262], [-12.154, -3.723, 21.262], [-22.438, -1.894, 21.262], [-24.02, -5.094, 21.262], [-8.594, -0.294, 24.239], [-12.55, -0.751, 24.239], [-14.132, -3.951, 24.239], [-15.714, -7.151, 24.239], [-14.923, 1.991, 24.239], [-16.505, -1.208, 24.239], [-18.087, -4.408, 24.239], [-19.669, -7.608, 24.239], [-18.878, 1.534, 24.239], [-20.46, -1.666, 24.239], [-22.042, -4.865, 24.239]]}, "structure_relaxed_by_DFT": {"cell_angstrom": [[-8.702, 5.028, 0.0], [-8.702, -10.056, 0.0], [0.0, 0.0, 29.739]], "elements": ["Ta", "Ta", "Ta", "Ta", "Ta", "Ta", "Ta", "Ta", "Ta", "Si", "Si", "Si", "Si", "Si", "Si", "Ta", "Ta", "Ta", "Ta", "Ta", "Ta", "Si", "Si", "Si", "Ta", "Ta", "Ta", "Ta", "Ta", "Ta", "Si", "Si", "Si", "Ta", "Ta", "Ta", "Ta", "Ta", "Ta", "Ta", "Ta", "Ta", "Si", "Si", "Si", "Si", "Si", "Si", "Ta", "Ta", "Ta", "Ta", "Ta", "Ta", "Ta", "Ta", "Ta", "Si", "Si", "Si", "Ta", "Ta", "Ta", "Ta", "Ta", "Ta", "Si", "Si", "Si", "Ta", "Ta", "Ta", "Na", "Na", "Na", "Na", "Na", "Na", "Na", "Na", "Na", "Na", "Na", "Na", "Na", "Na", "Na", "Na", "Na", "Na", "Na", "Na", "Na", "Na", "Na", "Na", "Na", "Na", "Na", "Na", "Na", "Na", "Na", "Na", "Na", "Na", "Na", "Na", "Na", "Na", "Na", "Na", "Na", "Na", "Na", "Na"], "positions_angstrom": [[-15.227, -4.421, 5.5], [-6.525, 0.607, 5.5], [-6.525, -4.421, 5.5], [-9.463, -0.516, 5.949], [-9.463, -5.545, 5.949], [-0.762, -0.516, 5.949], [-12.288, -0.515, 5.953], [-12.288, -5.543, 5.953], [-3.586, -0.515, 5.953], [-13.018, -3.073, 5.599], [-4.317, 1.955, 5.599], [-4.317, -3.073, 5.599], [-8.735, -3.074, 5.601], [-8.735, -8.103, 5.601], [-8.735, 1.954, 5.601], [-6.526, -6.91, 6.502], [-6.526, 3.147, 6.502], [-6.526, -1.881, 6.502], [-10.878, -3.156, 7.152], [-10.878, -8.184, 7.152], [-10.878, 1.872, 7.152], [-8.704, -1.888, 7.974], [-8.704, -6.916, 7.974], [-8.704, 3.14, 7.974], [-13.798, -4.37, 7.954], [-5.096, 0.658, 7.954], [-5.096, -4.37, 7.954], [-16.659, -4.37, 7.955], [-7.957, 0.658, 7.955], [-7.957, -4.37, 7.955], [-13.05, -1.888, 7.974], [-13.05, -6.916, 7.974], [-4.348, -1.888, 7.974], [-10.877, -0.586, 8.684], [-10.877, -5.614, 8.684], [-2.175, -0.586, 8.684], [-6.527, -6.977, 9.472], [-6.526, 3.084, 9.469], [-6.528, -1.948, 9.469], [-9.451, -3.168, 10.151], [-9.46, -8.192, 10.13], [-9.454, 1.862, 10.145], [-13.062, -0.622, 10.162], [-13.061, -5.644, 10.156], [-4.37, -0.617, 10.153], [-8.691, -0.617, 10.153], [-8.688, -5.646, 10.157], [-8.69, 4.41, 10.157], [-12.299, -3.166, 10.149], [-3.597, 1.863, 10.142], [-3.596, -3.169, 10.144], [-15.226, -4.371, 10.975], [-6.532, 0.658, 10.968], [-6.517, -4.38, 10.972], [-10.872, -0.634, 11.601], [-10.87, -5.659, 11.617], [-2.188, -0.637, 11.592], [-8.664, -4.446, 12.497], [-8.731, -9.466, 12.447], [-8.706, 0.588, 12.489], [-13.768, -1.986, 12.252], [-13.852, -6.996, 12.208], [-5.096, -1.966, 12.238], [-7.934, -7.009, 12.217], [-7.964, 3.066, 12.251], [-7.927, -1.965, 12.22], [-13.054, -4.462, 12.495], [-4.358, 0.595, 12.474], [-4.344, -4.442, 12.492], [-10.857, -3.087, 12.685], [-10.891, -8.088, 12.661], [-10.876, 1.978, 12.701], [-10.906, -0.442, 14.823], [-15.113, -0.198, 14.563], [-15.496, -4.33, 14.498], [-17.397, -7.635, 15.372], [-17.147, 2.329, 15.324], [-18.62, -0.933, 14.937], [-19.689, -5.299, 14.839], [-13.144, 2.306, 15.364], [-12.57, -3.304, 15.441], [-21.932, -2.152, 15.307], [-23.884, -4.821, 14.448], [-8.592, -0.256, 18.178], [-12.606, -0.707, 18.174], [-14.171, -4.027, 18.392], [-15.61, -7.157, 18.308], [-14.996, 2.008, 18.358], [-16.429, -1.193, 18.053], [-18.036, -4.405, 18.04], [-19.646, -7.622, 18.246], [-18.92, 1.529, 18.277], [-20.358, -1.658, 18.342], [-22.018, -4.888, 18.11], [-10.568, -0.523, 21.25], [-14.524, -0.98, 21.25], [-16.106, -4.18, 21.25], [-17.688, -7.379, 21.25], [-16.897, 1.763, 21.25], [-18.479, -1.437, 21.25], [-20.061, -4.637, 21.25], [-12.942, 2.22, 21.25], [-12.15, -3.722, 21.25], [-22.434, -1.894, 21.25], [-24.016, -5.094, 21.25], [-8.591, -0.294, 24.227], [-12.546, -0.751, 24.227], [-14.128, -3.951, 24.227], [-15.71, -7.151, 24.227], [-14.919, 1.991, 24.227], [-16.501, -1.208, 24.227], [-18.083, -4.408, 24.227], [-19.666, -7.608, 24.227], [-18.874, 1.534, 24.227], [-20.457, -1.666, 24.227], [-22.039, -4.865, 24.227]]}, "work_of_adhesion_is_capped": "The calculated work to part is larger than the metal's own work of cohesion, so the work of adhesion is the latter. The work to part is the interface's, and a margin of under about 0.1 J/m² doesn't settle which would break first.", "notes_on_the_results": {"warnings": ["The first layer's atoms have moved sideways against one another by 0.6 Å in rms, so that layer has turned or rearranged under the rest of the film, and the results are for that structure. In PET-MAD this placing takes 1.22 J/m² to part, against a median of 1.22 for all 16."]}, "run_times": ["search of a film's placings with PET-MAD (116 atoms): 57 s on 16 vCPUs (AMD EPYC).", "r²SCAN+rVV10 relaxation of a slab, 5 runs (44 to 116 atoms): 50 to 357 s each on 16 vCPUs (AMD EPYC, Intel Xeon)."]}